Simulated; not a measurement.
{"formula": "ThV2O6(SeO3)", "space_group": "Pbcm", "property": "band gap", "method": {"name": "HSE06, without phonons or spin–orbit coupling, but for the values that name the coupling", "program": "dft", "known_error": "In our tests on 25 oxides of early transition metals to which it gave 2 to 4 eV, HSE06 missed the measured gap, mostly an edge of absorption, by 0.4 eV on average, and was usually too wide."}, "notes": ["HSE06's band edges were sought on its k-mesh, at points where the ground state's bands lie at or near their edges, and where its own levels pointed to a narrower gap. So a place that symmetry doesn't fix is usually taken from those bands, and is only rough.", "The change that spin–orbit coupling makes to the gap is from HSE06 made self-consistent with it.", "Coordinates of k are in the reciprocal axes of the conventional cell."], "structure": {"cell": {"a": 6.873, "b": 14.521, "c": 7.153}, "sites": [["Th", "4d", 0.1457, 0.0458, 0.25], ["V", "4c", 0.4396, 0.25, 0], ["V", "4d", 0.1971, 0.7704, 0.25], ["Se", "4d", 0.307, 0.456, 0.25], ["O", "4c", 0.7227, 0.25, 0], ["O", "4d", 0.0268, 0.6905, 0.25], ["O", "4d", 0.1007, 0.8746, 0.25], ["O", "4d", 0.4791, 0.0117, 0.25], ["O", "4d", 0.4861, 0.7777, 0.25], ["O", "8e", 0.1745, 0.5105, 0.0749], ["O", "8e", 0.3028, 0.1597, 0.0475]], "relaxed_in": "r²SCAN", "starting_structure": "a measured one from the Crystallography Open Database"}, "values": {"band_gap_eV": 3.63, "gap_type": "indirect, but nearly direct", "valence_top_at": "zone-boundary point k = (0.5, 0, 0)", "conduction_bottom_at": "near k = (0, 0, 0.26)", "least_direct_gap_eV": 3.66, "least_direct_gap_at": "near k = (0.14, 0, 0.27)", "band_gap_with_spin_orbit_eV": 3.63, "gap_type_with_spin_orbit": "indirect", "least_direct_gap_with_spin_orbit_eV": 3.66}, "ground_state": {"method": "r²SCAN", "program": "dft", "energy_above_hull_meV_per_atom": 6, "band_gap_eV": 2.55, "band_gap_with_spin_orbit_eV": 2.55, "magnetic_order": "none"}, "run_times": {"this_property": ["HSE06 single point with band energies, 2 runs (52 atoms): 39 s (8 k-points, bands at 2 k-points) and 79 s (18 k-points, bands at 9 k-points) on 32 vCPUs.", "HSE06+SOC single point with band energies (52 atoms, 8 k-points, bands at 2 k-points): 8.3 min on 32 vCPUs (Intel Xeon).", "Together these used 5.5 vCPU-hours."]}}